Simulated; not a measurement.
{"formula": "TiZnAl", "space_group": "P-6m2", "property": "plasma frequency and Fermi velocity", "method": {"name": "r²SCAN", "program": "The DFT code and BoltzTraP2 26.3.1", "known_error": "In our tests on 28 metals, its plasma frequencies missed the measured ones by 13% in the median and were mostly too high, most of all in the magnets Fe and FeSn, at 1.7 and 2.6 times the measured."}, "notes": ["BoltzTraP2 interpolated the bands from 360 irreducible k-points. The sums over the Fermi surface are at 300 K, without spin–orbit coupling. The plasma frequency is Drude's, unscreened. All electrons are taken to have one mean free path λ, which isn't calculated. Correlations that make electrons heavier are left out."], "caution": "The crystal's structure or ground state is in some doubt; see the notes after the results.", "values": {"plasma_frequency_eV": 3.37, "rms_fermi_velocity_1e5_m_per_s": 4.15, "resistivity_times_mean_free_path_1e-16_ohm_m2": 18.5, "lowest_plasma_frequency_eV": 2.11, "highest_plasma_frequency_eV": 5.03, "resistivity_times_mean_free_path_along_best_axis_1e-16_ohm_m2": 8.75, "resistivity_times_mean_free_path_along_worst_axis_1e-16_ohm_m2": 41.9}, "structure": {"cell": {"a": 4.249, "c": 2.942}, "sites": [["Ti", "1a", 0, 0, 0], ["Zn", "1d", "1/3", "2/3", 0.5], ["Al", "1f", "2/3", "1/3", 0.5]], "relaxed_in": "r²SCAN", "starting_structure": "a calculated one from the Alexandria database"}, "ground_state": {"method": "r²SCAN", "program": "dft", "energy_above_hull_meV_per_atom": 28, "magnetic_order": "none"}, "notes_on_the_results": {"notes": ["The plasma frequency is 2.11 eV in the ab plane and 5.03 along c, with a root mean square of 3.37. On their own k-mesh, these sums have 0.39 states per eV and atom at the Fermi level.", "The resistivity times λ is 41.9 × 10⁻¹⁶ Ω m² in the ab plane and 8.75 along c, with a harmonic mean of 18.5.", "The remaining notes are on the crystal's structure and ground state.", "Another structure of this formula, one built by analogy with a form of HfZnAl, in space group Imma, lies 9 meV per atom below the crystal."]}, "run_times": {"this_property": ["r²SCAN single point with band energies, 3 runs (3 atoms, 1,053 k-points): from 9 s (bands at 144 k-points) to 17 s (bands at 320 k-points) on 4 vCPUs (Intel Xeon), summing to 43 s.", "BoltzTraP2, band interpolation and Boltzmann transport, 2 runs (3 atoms, 3 bands): 4 s (144 irreducible k-points) and 5 s (360 irreducible k-points) on 4 vCPUs (AMD EPYC).", "Together these used 3.5 vCPU-minutes."]}}